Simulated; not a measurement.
{"formula": "Rb2Bi2PaS6", "space_group": "C2/m", "property": "effective masses", "method": {"name": "r²SCAN+rVV10 without spin–orbit coupling or phonons, as the bare bands' conductivity masses, averaged over each edge's carriers at 300 K", "program": "The DFT code and BoltzTraP2 26.3.1", "known_error": "We have no test on magnets or on bands as narrow as its holes', whose masses depend strongly on the functional, and whose real carriers often hop as small polarons."}, "notes": ["A carrier's mass is the harmonic mean over directions.", "The distance to the next band is the least at one k-point, among the states within 0.1 eV of the edge.", "A density-of-states mass is that of one band with both spins which would hold as many carriers.", "The moments are held in their order, which a real crystal may have lost at 300 K. Another order, even of nearly the same energy, can halve or double a heavy mass.", "Values are capped at 50 mₑ. A heavier mass is only rough, and the interpolation's noise can make it far too light.", "In reality an actinide's 5f bands are much changed by spin–orbit coupling and by correlation, which are left out, so the figures for any edge that is made of them are only a rough guide.", "Coordinates of k are in the reciprocal axes of the conventional cell.", "The remaining notes are on the crystal's structure and ground state.", "Few compounds of Pa have been made, so a missing competing phase is likelier than usual.", "A partly filled 5f shell has several states in r²SCAN, and a calculation can end in one that is up to 0.1 eV per atom above the lowest, with another gap and another ranking of the magnetic orders.", "r²SCAN puts the filled 5f levels of protactinium too high and the empty ones too low, so the real gap may be much wider than r²SCAN's.", "The ground state's two gaps alone don't show whether spin–orbit coupling has inverted the bands.", "With spin–orbit coupling a gap in r²SCAN+rVV10 is usually too narrow, unless the bands are inverted, so it needn't be nearer the real one than the gap without.", "r²SCAN+rVV10 can choose the wrong magnetic order, or give one to a crystal that really has none."], "caution": "Some of these results are doubtful; see the notes after them.", "structure": {"cell": {"a": 7.082, "b": 12.25, "c": 8.138, "beta": 107.43}, "sites": [["Rb", "4g", 0, 0.1704, 0], ["Bi", "4h", 0, 0.3328, 0.5], ["Pa", "2c", 0, 0, 0.5], ["S", "4i", 0.2548, 0, 0.3045], ["S", "8j", 0.2288, 0.1633, 0.6951]], "relaxed_in": "r²SCAN+rVV10", "starting_structure": "a calculated one from the Alexandria database"}, "values": {"electron_mass_mₑ": 1.3, "electron_masses_by_direction_mₑ": {"at 2° from a": 0.72, "along b": 1.1, "at 2° from the normal to the ab plane": 29}, "electron_density_of_states_mass_mₑ": 2.3, "effective_density_of_conduction_states_at_300_K_per_cm3": 8.7e+19, "conduction_bottom_at": "Γ", "distance_to_the_next_conduction_band_of_its_spin_eV": 0.08, "distance_to_the_conduction_bottom_of_the_other_spin_eV": 0.03, "hole_mass_mₑ": "over 50", "hole_masses_by_direction_mₑ": {"along b": "over 50", "at 3° from a": "over 50", "at 3° from the normal to the ab plane": "over 50"}, "hole_density_of_states_mass_mₑ": 17, "effective_density_of_valence_states_at_300_K_per_cm3": 1.8e+21, "valence_top_at": "zone-boundary point k = (0, 1, 0)", "distance_to_the_next_valence_band_of_its_spin_eV": 1.75, "distance_to_the_valence_top_of_the_other_spin_eV": 1.81}, "ground_state": {"method": "r²SCAN+rVV10", "program": "dft", "energy_above_hull_meV_per_atom": 28, "magnetic_order": "ferromagnetic", "kind_of_order_is_decided_in_this_method": false}, "notes_on_the_results": {"notes": ["Spin–orbit coupling, which is left out, takes much of r²SCAN+rVV10's gap, so the real masses may be far from these, and even several times lighter.", "Holes, whose edge lies at the zone-boundary point k = (0, 1, 0): 110 mₑ along b, 160 at 3° from a and 1200 at 3° from the normal to the ab plane, with a harmonic mean of 190. Their density-of-states mass, that of one band with both spins which would hold as many carriers as all their valleys do, is 17.5 mₑ. At the edge's own wavevector, the next band of its spin lies 2.01 eV lower. Among the states within 0.1 eV of the edge, that vertical distance falls to about 1.75 eV. The other spin's edge lies about 1.81 eV lower.", "HSE06 puts the conduction bottom at zone-boundary point k = (0, 0, 0.5), so the electrons' masses may differ from these.", "The gap of these bands, 0.79 eV, is well under HSE06's, 2.05, so their edges may be other states than the real ones, or have other shapes.", "The remaining notes are on the crystal's structure and ground state.", "The ground state's moments on protactinium are the spins alone, without the orbital moments that spin–orbit coupling brings. The real moments on protactinium, and their order, may be quite different, or they may vanish.", "The magnetic order is undecided, since the lowest states are too close to rank with confidence. The spins lie 7.1 Å or more apart and hardly couple, so they would be paramagnetic at all but the lowest temperatures."]}, "run_times": {"this_property": ["r²SCAN+rVV10 single point with band energies, 5 runs (11 atoms, 108 k-points, spin-polarised): from 26 s (bands at 55 k-points) to 55 s (bands at 320 k-points) on 16 vCPUs (Intel Xeon), summing to 3.6 min.", "BoltzTraP2, band interpolation and Boltzmann transport (11 atoms, 7 bands, 580 irreducible k-points): 6 s on 4 vCPUs (Intel Xeon).", "Together these used 58 vCPU-minutes."]}}